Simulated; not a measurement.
{"film": "amorphous Ga–Zn oxide (Ga:Zn = 1:5)", "defect": "one added H", "method": "Plane-wave PAW DFT in VASP 6.6.1, with the potentials In_d, Ga_d_GW, Zn, O and H, at 450 eV, in a periodic amorphous cell of about 72 metal atoms, made self-consistent at the one k-point (¼, ¼, ¼). Each run begins with a rough one in PBEsol, which in a charged cell gives a BRMIX warning, as it starts from neutral atoms. Every run is a single point at a structure that r²SCAN relaxed in our DFT code, in a cell that a learned potential had quenched. A defect's structure is a minimum from a search about one site. It needn't be the lowest there, nor its charge the stable one. The cell has one defect for about 100 O, and a uniform background cancels any charge. Its O are matched to the perfect film's by the least movement, which also names any vacant site, and a distance from the defect is from the nearest of that site and its H. r²SCAN and LAK are meta-GGAs, and HSE06 is a screened hybrid. A shift is a core electron's binding energy, as XPS sees it, less its element's mean in the perfect cell. An initial-state shift has no hole, and is that of the depth of r²SCAN's 1s level, for the metals too. A shift with the hole comes from the cost in total energy of taking an electron from one atom's O 1s, In 3d, Ga 2p or Zn 2p shell and out of the cell, while the valence electrons relax, without spin, and the atoms and the other core electrons are held. That cost less the 1s level's depth is set against its mean over eight O, or two atoms of that metal, drawn at random from the perfect cell, and the difference is added to the initial-state shift. A defect's cell is aligned with the perfect one on the levels of the half of the atoms that lie furthest from the defect. The atoms described are any hydroxyl's O, the nearest metal to any H on metal and, where electrons are trapped, the nearby metal or pair of metals whose spheres gain most s electrons in r²SCAN. Beside an H, those must also match the metals that hold the electrons in our DFT code. If that leaves no O or no metal, the most changed one is added, which is that within 4 Å whose 1s level the defect moves most, up or down. In, Ga and Zn count as bonded to O within 2.65, 2.35 and 2.5 Å, and to H within 2.45, 2.2 and 2.25, and H to O within 1.3.", "film's_making": "The film is modelled by 7 cubic, periodic and stoichiometric cells of 150 atoms, with no surface and no hydrogen of their own. A learned potential cooled each from a melt, at 30 K/ps from 1,900 to 700 K, at no pressure. Most compositions were cooled more slowly, but those like this one then tend to crystallise. 1 more of this film's cells was dropped for beginning to crystallise. r²SCAN relaxed the cells to zero pressure, though a cube keeps a shear stress of about 1 GPa, and aged them: it put a vacancy (neutral, and +2) or a proton at each O, or a hydride beside each metal atom, relaxed, undid that and relaxed again, and kept any form that was over 0.04 eV lower with no O–O or metal–metal bond. A wider search can still find lower ones. A sputtered or ALD film isn't made so, and its structure may differ.", "known_errors": "An initial-state shift can have the wrong sign beside a defect: in our first 450 or so defects, r²SCAN's hole added 0.4 to 1.0 eV at a hydroxyl, and took 0.3 to 1.0 eV from a metal with trapped electrons, 0.2 ± 0.1 from a hydride's metal and 0.1 ± 0.2 from an O beside a vacancy. Beside a charged defect that was alone, with no free carriers, the shifts would be roughly 0.2 eV higher for each positive charge and lower for each negative one, which can be 100% of them, and that isn't added. The few drawn atoms leave the zero of the shifts with a hole unsure by about 0.04 eV, or 8% of a shift of 0.5 eV. In five defects' cells, a cutoff of 600 eV or four k-points moved r²SCAN's shifts by at most 0.01 eV, or 2% of their mean size. Between gases, such shifts were within about 5% of those of PySCF with all electrons, though each metal had only two or three gases. No larger cell was tried, and no second code has repeated a film.", "lab_check": "Against hydroxyls' measured O 1s shifts in eight crystalline hydroxides and oxyhydroxides, r²SCAN's were 14% (0.16 eV) off on average, mostly too small, which passes our bar of 25%. LAK's and HSE06's were 12% off. In amorphous InGaZnO₄, ZnGa₂O₄ and ZnAl₂O₄, seven separations of O 1s from a metal's line, less the same in that metal's own oxide, were 92% (0.23 eV) off in r²SCAN, which misses that bar, though the sources themselves scatter by 0.1 to 0.3 eV. The shifts of metal–metal bonds in GaSe and InSe had the right sign and were 33% too small, but are too few for a test. No shift at a vacancy or a hydride was checked.", "series": "XPS shifts: added H atoms in amorphous Ga–Zn oxide (Ga:Zn = 1:5)", "cell": {"name": "cell 4, site 143", "atoms_with_no_defect": "Ga12 Zn60 O78", "side_Å": 12.46, "film's_density_g/cm³": 5.27}, "charge": "+1", "hydrogen_is": "a hydroxyl", "atoms_within_4_Å_of_the_defect_or_described_below,_by_their_numbers_in_this_cell,_xyz_in_Å": "H 150: 0.00 0.00 0.00; O 134: 0.22 -0.86 0.39; O 138: -0.79 1.99 0.50; Zn 27: 0.58 1.97 -0.98; Zn 62: -1.51 -1.30 1.45; Zn 19: 1.89 -0.67 1.51; Zn 66: 0.69 -2.29 -0.96; O 136: -0.33 1.10 -2.44; Zn 58: -0.10 1.54 2.27; O 88: 2.35 1.35 -0.61; O 143: -2.83 -0.84 0.18; Zn 45: -2.63 1.22 0.61; O 105: -1.31 0.13 2.84; O 120: 1.83 1.07 2.32; O 137: -0.96 -2.35 -1.91; Zn 36: -0.56 -0.77 -3.14; Zn 41: 3.26 -0.34 -1.23; Zn 53: -2.73 -1.60 -1.64; O 82: 2.43 -2.00 -1.83; Zn 44: -2.29 1.41 -2.46; O 101: 3.52 -1.13 0.55; O 99: -0.91 -2.64 2.61; O 80: 1.36 -3.58 0.32; Zn 71: 3.29 1.73 1.18; O 104: 1.79 -1.99 2.89", "atoms": [{"line": "O 1s of atom 134", "is": "a hydroxyl's O", "neighbours_(and_how_many_O_each_metal_has)": "Zn at 2.01 Å (4 O), Zn at 2.03 Å (4 O), Zn at 2.07 Å (4 O); H at 0.968 Å", "from_the_defect_Å": 0.97, "in_the_perfect_film": "Zn at 1.95 Å (4 O), Zn at 1.95 Å (4 O), Zn at 1.96 Å (4 O), Zn at 2.05 Å (4 O)", "moved_from_there_Å": 0.22, "initial-state_shift_in_r²SCAN_eV": 1.09, "of_which_the_change_from_the_perfect_film_eV": 1.35, "shift_with_the_hole_eV": {"r²SCAN": 1.83, "LAK": 1.99, "HSE06": 1.86}}, {"line": "Zn 2p of atom 27", "is": "the most changed metal within 4 Å", "neighbours": "O at 1.91, 1.93, 2.01 and 2.01 Å; nearest metal Zn at 2.77 Å", "from_the_defect_Å": 2.27, "in_the_perfect_film": "O at 1.93, 1.95, 1.97 and 2.05 Å; nearest metal Zn at 3.00 Å", "moved_from_there_Å": 0.9, "initial-state_shift_in_r²SCAN_eV": -0.12, "of_which_the_change_from_the_perfect_film_eV": 0.49, "shift_with_the_hole_eV": {"r²SCAN": -0.14, "LAK": -0.17, "HSE06": -0.16}}], "other_atoms_within_4_Å": {"columns": "the atom (and its neighbours), its distance from the defect in Å, its initial-state shift in r²SCAN, and the change in that from the perfect film, in eV", "rows": ["O 138 (Zn4) 2.20 0.18 0.17", "Zn 62 (4 O) 2.46 0.16 0.38", "Zn 19 (4 O) 2.51 -0.19 0.27", "Zn 66 (4 O) 2.57 0.01 0.29", "O 136 (Zn4) 2.70 0.25 0.16", "Zn 58 (4 O) 2.75 0.04 0.07", "O 88 (Zn4) 2.78 -0.26 0.17", "O 143 (Zn4) 2.95 0.77 0.20", "Zn 45 (4 O) 2.96 0.09 0.12", "O 105 (Zn4) 3.13 -0.20 0.10", "O 120 (Zn4) 3.15 0.01 0.12", "O 137 (Zn4) 3.18 0.37 0.12", "Zn 36 (4 O) 3.28 0.22 0.10", "Zn 41 (4 O) 3.50 -0.29 0.07", "Zn 53 (4 O) 3.57 0.33 0.04", "O 82 (Zn4) 3.64 0.05 0.12", "Zn 44 (4 O) 3.64 -0.33 0.00", "O 101 (Zn4) 3.74 -0.02 0.14", "O 99 (Zn4) 3.82 0.09 0.14", "O 80 (Zn4) 3.84 -0.01 0.11", "Zn 71 (4 O) 3.90 -0.08 0.07", "O 104 (GaZn3) 3.93 -0.33 0.13"]}, "initial-state_shifts_in_r²SCAN_of_the_cell's_77_O_other_than_a_hydroxyl's": {"mean_change_from_the_perfect_film_of_the_12_within_4_Å_eV": 0.14, "greatest_eV": {"here": 0.96, "at_the_same_sites_in_the_perfect_film": 0.91}, "number_over_+0.8_eV": {"here": 1, "at_the_same_sites_in_the_perfect_film": 1}}, "rough_addition_to_the_shifts_beside_the_defect_if_it_were_alone,_with_no_background_or_free_carriers,_as_a_point_charge_in_the_film's_calculated_static_permittivity_eV": 0.24, "mean_seconds_for_one_hole_on_16_vCPUs,_with_the_last_two_starting_from_r²SCAN's_orbitals": {"the start in PBEsol": 205, "r²SCAN": 235, "LAK": 262, "HSE06": 2182}, "run_times": ["r²SCAN ground state, with core levels and field gradients, in VASP, 2 runs (150 to 151 atoms): 375 to 489 s each on 16 vCPUs (AMD EPYC, Intel Xeon).", "single points with a core hole in r²SCAN, then LAK, then HSE06, in VASP, 2 runs (151 atoms): 2,773 to 2,998 s each on 16 vCPUs (AMD EPYC, Intel Xeon).", "LAK ground state, with core levels and field gradients, in VASP (151 atoms): 460 s on 16 vCPUs (AMD EPYC).", "HSE06 ground state, with core levels and field gradients, in VASP (151 atoms): 3,314 s on 16 vCPUs (Intel Xeon)."]}